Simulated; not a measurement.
{"step": "Mo(C6H6)2* + O* → Mo(cyclo[CCHCHCHCHCH])(C6H6)* + OH*", "covered_by": "O*, 16 in the cell, or 9.1 a nm²", "abbreviations": {"C6H6": "benzene, C6H6"}, "face": "Mo(110)", "about": "Part of a network of reactions for the thermal atomic layer deposition of Mo on itself. The slab was cut from the crystal at rev-vdW-DF2's lattice (a = 3.149 Å), and is 6.7 Å thick, with its lowest 50% of atoms held. In rev-vdW-DF2's tests of this slab with Cl, CO and an adatom, a finer k-mesh than the energies' moved an energy of adsorption by up to 0.03 eV (1.5%), a wider cell (where the site was the same) by 0.02 eV (0.8%), and more held layers by 0.02 eV (0.9%), where the percentages are of those energies' mean size. ", "method": "Plane-wave PAW DFT in our DFT code. rev-vdW-DF2 made the structures and vibrations, from starts that learned potentials proposed, and r²SCAN+rVV10, optB88-vdW and RPBE are single points on those structures. optB88-vdW is close kin to rev-vdW-DF2, so their agreement shows little. RPBE has no dispersion, so it binds large fragments too weakly, to the slab and to each other. A star marks what is adsorbed. Energies are electronic, with no zero-point energy unless they say so. PET-MAD ran with D3 dispersion. The slab is Mo100, with its lowest 50 atoms held, in a cell of 1.75 nm² by 27.5 Å, with a dipole correction. Its k-mesh is 2×2 shifted for structures and 3×3 for energies, which are extrapolated from a Gaussian smearing of 0.2 eV. Each energy had a search for lower electronic states. rev-vdW-DF2's also tested for a magnet, and the other methods have spin only where it found one. In a bond or a structure the slab's atoms are marked (s) and the layer's (l), and z is from the slab's highest atom under the layer alone. Atoms count as bonded within 1.22 times the sum of their covalent radii plus 0.1 Å, and hollows of different stacking aren't told apart. Wavenumbers are with the slab held still, so by the reduced mass the stretch of a bond to one of its atoms is too low, by up to about half where that atom is much the lighter. The layer is held still too, so the stretch of a heavy atom's bond to one of its light atoms can be several times too low. The layer's copies are spectators, and whatever the equation names is added to them. Every structure has that same count, which stay whole on the slab but are arranged anew, and its energy is taken against the layer alone, as its own search arranged it, which needn't be the lowest way. What is added can squeeze the spectators into the rest of a small cell, which can cost more than on a wide face at this coverage. Only a metal atom that is added, bare or in a complex, may bond to spectators, and not if one of its ligands is their like. Any other bond to one counts as another species, and so as another step. Whether such a layer would form, or last at a process's temperature, isn't tested here. Each reactant and product is at its lowest found, in a cell of its own with the whole layer. But Mo(C6H6)2* was sought by landing the free molecule, so a lower form may lie behind a barrier. A path may pass through such a form, and the values still count from the given one.", "the_layer_alone_in_rev-vdW-DF2": {"copies_by_their_bonds": {"O to 3 Mo": 15, "O to 4 Mo": 1}}, "search": "The learned potential PET-MAD began 18 scans and 40 guesses with the bonds half made, tried tops in 112 further arrangements of the spectators, and refined the lowest. Another search began from a low pose of Mo(C6H6)2* that DFT had relaxed. DFT tried only the lowest few paths, and a lower one may exist. Moves between sites, of the spectators too, are taken to be faster than the step.", "known_errors": ["Against 15 barriers of small molecules on Ru, Rh, Ir and NiAl, derived from measurements (three are those of functionals that match molecular beams, one of them RPBE), the mean absolute error was 0.41 eV (46% of the mean size) in rev-vdW-DF2, 0.50 (55%) in r²SCAN+rVV10, 0.35 (39%) in optB88-vdW and 0.16 (18%) in RPBE. On average rev-vdW-DF2 put the 7 from the gas 0.56 eV (77%) too low, the 5 splittings on the surface 0.29 eV (31%) too low and the 3 recombinations 0.28 eV (22%) too high. In rev-vdW-DF2, 29 differences between them of over 0.2 eV (0.87 on average) were 58% off, and 86% had the right sign. So rev-vdW-DF2 missed our pass mark (0.2 eV and 25%, with differences under 50% off and 85% right in sign). RPBE met it. Trends between faces are barely tested. No measured case had a halogen, a precursor or a large ligand, or was on Mo or a silicide.", "In all 26 whole reactions that were checked against tabulated enthalpies (of metal halides, carbonyls and RuO₄), all four methods put the way from the gaseous precursor to the film too far uphill, by a mean 1.6 to 1.9 eV a molecule (47% to 57% of the mean size). Their spread doesn't show this error, and how it's shared among the steps is unknown.", "That check is of clean faces. Among spectators only two values were checked, water's binding among O on Ru and CO's barrier to burning among O on Rh (with 0.44 of a layer, against the measured 0.5), and the mean absolute error was 0.18 eV (20% of the mean size) in rev-vdW-DF2, 0.33 (37%) in r²SCAN+rVV10, 0.18 (21%) in optB88-vdW and 0.27 (30%) in RPBE. These are too few for a pass.", "A lower arrangement may exist. A fragment that is no step's reactant has seldom had such a start.", "Of 161 random states and tops on covered faces, a search twice as long from another seed found one lower by over 0.1 eV for 29 (18%), by 1.12 eV at most, and only a higher one for 25. It found one for 1 of the 2 that had none.", "In 14 random cases with no spin in the narrower cells, VASP's r²SCAN+rVV10 gave the saddles' heights over their two ends within 0.008 eV of this program's on average (1.0% of their mean size), and 0.04 eV at worst."], "outcome": "The top is a saddle that was converged on DFT's forces, with a negative curvature along its mode. DFT relaxations from its two sides gave the structures before and after it. Those could stop at 0.05 eV/Å, so either may be a shelf and no true minimum.", "top_above_the_reactants_eV": {"covered": {"rev-vdW-DF2": 1.56, "r²SCAN+rVV10": 1.76, "optB88-vdW": 1.48, "RPBE": 1.56, "range": "0.28 eV, 18% of their mean size (0.28 eV without RPBE)"}, "clean": {"rev-vdW-DF2": 1.35, "r²SCAN+rVV10": 1.41, "optB88-vdW": 1.4, "RPBE": 1.45}}, "rise_of_the_top_from_the_clean_face_eV": {"rev-vdW-DF2": 0.95, "r²SCAN+rVV10": 1.0, "optB88-vdW": 0.81, "RPBE": 1.06, "range": "0.25 eV, 26% of their mean size (0.19 eV without RPBE)", "signs": "agree"}, "rates": {"about": "By transition-state theory, at kT/h over the highest in free energy of the top and the two sides, with no tunnelling, diffusion or count of equivalent paths. Where two fragments meet, a constant is per site, and is to be multiplied by both coverages. The adsorbate's atoms vibrate harmonically on a rigid slab, with imaginary modes and those under 50 cm⁻¹ raised to that, which understates the entropy of what is loosely bound. They leave out the layer's own vibrations and the entropy of its arrangements. The products apart have no energy here, so no rise to them is counted.", "°C": [200, 300, 400], "forward": {"rev-vdW-DF2_zero_point_change_to_the_top_eV": -0.13, "rev-vdW-DF2_prefactor_over_the_top_at_300_°C_per_s": "7.2e+12", "log10_rate_constant_per_s": {"rev-vdW-DF2": [-2.4, 0.2, 2.1], "r²SCAN+rVV10": [-4.5, -1.5, 0.7], "optB88-vdW": [-1.6, 0.9, 2.7], "RPBE": [-2.4, 0.2, 2.1], "range": [2.9, 2.4, 2.0], "range_without_RPBE": [2.9, 2.4, 2.0]}}}, "in_rev-vdW-DF2": {"apart": {"Mo(C6H6)2*": "C to 2 Mo (×3); C to 1 Mo (×3)", "O*": "O to 3 Mo"}, "along_the_path": {"before": {"eV_against_the_top_on_the_structures_mesh": -0.86, "parting_C20–H21_Å": 1.09, "forming_H21–O26_Å": 2.23, "bonded": "C to 1 Mo (×2); O to 3 Mo"}, "top": {"eV_against_the_top_on_the_structures_mesh": 0.0, "parting_C20–H21_Å": 1.47, "forming_H21–O26_Å": 1.24, "bonded": "C to 2 Mo (×2); H to 1 Mo (×2); O to 3 Mo"}, "after": {"eV_against_the_top_on_the_structures_mesh": -0.66, "parting_C20–H21_Å": 2.72, "forming_H21–O26_Å": 0.99, "bonded": "C to 1 Mo (×2); C to 3 Mo; O to 3 Mo"}}, "at_the_top": {"bonds_to_the_slab_Å": {"C20–Mo(s)": [2.31, 2.38], "H21–Mo(s)": [2.17], "C22–Mo(s)": [2.39, 2.67], "H23–Mo(s)": [2.16], "O26–Mo(s)": [2.07, 2.11, 2.17]}, "own_bonds_Å": {"Mo1–C2": 2.31, "Mo1–C4": 2.32, "C2–C4": 1.42, "Mo1–C6": 2.33, "C4–C6": 1.42, "Mo1–C8": 2.32, "C6–C8": 1.42, "Mo1–C10": 2.29, "C8–C10": 1.42, "Mo1–C12": 2.29, "C2–C12": 1.42, "C10–C12": 1.42, "Mo1–C14": 2.3, "Mo1–C16": 2.3, "C14–C16": 1.42, "Mo1–C18": 2.24, "C16–C18": 1.42, "Mo1–C20": 2.24, "C18–C20": 1.46, "Mo1–C22": 2.27, "C20–C22": 1.51, "C22–H23": 1.14, "Mo1–C24": 2.26, "C14–C24": 1.42, "C22–C24": 1.45, "H21–O26": 1.24}, "bader_charge_e": -0.82, "bader_charges_e": {"Mo1": 1.1, "C2": -0.1, "C4": -0.1, "C6": -0.1, "C8": -0.1, "C10": -0.11, "C12": -0.11, "C14": -0.1, "C16": -0.1, "C18": -0.15, "C20": -0.56, "C22": -0.33, "C24": -0.13, "O26": -1.09}, "work_function_eV": {"the_layer_alone": 5.62, "with_it": 4.07}, "wavenumbers_cm-1": "1389i 29 36 48 61 86 116 131 173 204 281 336 341 348 375 385 395 400 407 429 433 495 536 569 579 591 599 617 627 773 780 810 830 847 865 873 890 898 911 928 949 962 962 967 976 990 993 1002 1014 1093 1111 1125 1127 1142 1144 1194 1238 1318 1339 1363 1367 1420 1426 1434 1442 1473 1479 2459 3051 3079 3082 3085 3086 3088 3094 3096 3099 3102", "to_the_nearest_spectators_Å": ["O26–O(l) 2.69", "H25–O(l) 2.76", "O26–O(l) 2.80"], "structure_Å": "Mo1 0.00 0.00 3.87; C2 -1.78 0.24 5.32; H3 -2.36 1.14 5.49; C4 -2.18 -0.68 4.31; H5 -3.05 -0.46 3.68; C6 -1.40 -1.84 4.05; H7 -1.68 -2.52 3.24; C8 -0.24 -2.10 4.82; H9 0.35 -2.99 4.62; C10 0.16 -1.19 5.83; H11 1.08 -1.36 6.39; C12 -0.61 -0.01 6.08; H13 -0.29 0.70 6.84; C14 2.02 1.10 3.76; H15 2.76 1.24 4.54; C16 0.99 2.06 3.59; H17 0.95 2.93 4.25; C18 -0.04 1.87 2.64; H19 -0.87 2.59 2.58; C20 -0.07 0.72 1.75; H21 -1.26 -0.14 1.82; C22 1.09 -0.24 1.90; H23 0.85 -1.33 1.66; C24 2.06 -0.07 2.96; H25 2.84 -0.82 3.10; O26 -2.01 -0.87 1.16; Mo(s) -1.57 0.84 -0.09; Mo(s) 1.11 0.83 -0.24; Mo(s) 1.91 -1.70 -0.19; Mo(s) -3.57 -1.57 -0.09; Mo(s) -0.78 -1.81 -0.22; O(l) -1.08 -3.39 1.07; O(l) 3.21 -2.67 1.07; O(l) -2.92 1.77 1.09"}}, "notes": ["Some of the clean face's values are from a cell of another width."], "run_times": ["a search for a fragment's layers with the learned potential PET-MAD (137 atoms): 3,365 s on 16 vCPUs (AMD EPYC).", "anneals by molecular dynamics, and relaxations with a learned potential, and not DFT (116 atoms): 121 s on one shared H100.", "relaxations with a learned potential, and not DFT (116 atoms): 2 s on one shared H100.", "rev-vdW-DF2 relaxation of a slab in our DFT code, 4 runs (116 atoms): 97 to 156 s each on 16 vCPUs (AMD EPYC).", "rev-vdW-DF2 single point on a slab in our DFT code, with a search for lower electronic states, 2 runs (116 atoms): 69 to 389 s each on 16 vCPUs (AMD EPYC).", "a search for a fragment's poses with the learned potential PET-MAD (125 atoms): 539 s on 16 vCPUs (AMD EPYC).", "a search for a step's saddles with the learned potential PET-MAD, 3 runs (126 to 142 atoms): 1,274 to 3,137 s each on 16 vCPUs (AMD EPYC).", "a search for a fragment's poses among spectators with the learned potential PET-MAD (141 atoms): 577 s on 16 vCPUs (AMD EPYC).", "rev-vdW-DF2 search for a saddle and its ends in our DFT code, with the learned potential PET-MAD choosing the steps, 2 runs (142 atoms): 7,762 to 9,252 s each on 16 vCPUs (Intel Xeon).", "a run of our DFT code that needed more memory, 2 runs (116 to 142 atoms): 295 to 470 s each on 16 vCPUs (AMD EPYC, Intel Xeon).", "rev-vdW-DF2 single point on a slab in our DFT code, with a search for lower electronic states, 2 runs (116 to 142 atoms): 346 to 355 s each on 32 vCPUs (AMD EPYC).", "r²SCAN+rVV10 single point on a slab in our DFT code, with a search for lower electronic states, 2 runs (116 to 142 atoms): 367 to 479 s each on 16 vCPUs (AMD EPYC).", "optB88-vdW single point on a slab in our DFT code, with a search for lower electronic states, 2 runs (116 to 142 atoms): 127 to 138 s each on 16 vCPUs (AMD EPYC).", "RPBE single point on a slab in our DFT code, with a search for lower electronic states, 2 runs (116 to 142 atoms): 114 to 213 s each on 16 vCPUs (AMD EPYC, Intel Xeon).", "rev-vdW-DF2 force constants of an adsorbate by finite differences in our DFT code, 5 runs (142 atoms): 1,877 to 4,973 s each on 16 vCPUs (AMD EPYC, Intel Xeon)."]}